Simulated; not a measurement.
{"formula": "Cs4Tl2O", "space_group": "R-3m", "property": "orbital make-up of the electronic states", "method": {"name": "r²SCAN, with Löwdin's projections of the states", "program": "our DFT code", "known_error": "In our tests on 61 crystals, our DFT code and VASP agreed within 0.05 eV on a centre and 1 point on a share nine times in ten, but another choice of orbitals often changes a share by 10 to 60% of itself, and typically moves a centre by 0.1 eV, or by 0.3 for an early metal's d and 0.7 for a metal's p."}, "notes": ["Our DFT code projects the states on free atoms' orbitals, made orthogonal by Löwdin's method, and our own script averages over energy, so counts and shares are approximate.", "A shell's centre is the mean energy of the middle 80% of its filled states, over all its element's atoms, and its marks are the means around their 10% and 90% points. Its count includes its share of the bonds, so a formally empty shell has one too.", "What a shell has below the lowest energy that is counted, as in the 2s bands of N, O and F, is left out, so its count can be short.", "Energies are from the Fermi level, and states are counted down to −12 eV, or −17 for Cs 5p and Tl 6s. A shell may have gaps between its marks, so its centre is a mean and needn't be a level. Weight in a distant band can pull a mark far out, and the centre too.", "Densities of states are of both spins, and are converged to about 5%, except beside narrow peaks and in dips. Those at the Fermi level are averaged over about 0.1 eV, so beside a steep edge they take in its tail.", "The empty d shell of Cs isn't projected on, though those of Ca, Sr and Ba are. So the other atoms' figures take in part of that weight, and can read up to about a fifth higher than they would beside one of those three.", "The rest of the states lies in shells that aren't named, such as most elements' outer s, or in no orbital, as between the atoms. Most metals' empty p shells aren't projected on, so their neighbours' counts and shares take in part of that weight.", "These states are calculated without spin–orbit coupling, which would split Cs 5p and Tl 6p.", "The remaining notes are on the crystal's structure and ground state.", "The ground state's two gaps alone don't show whether spin–orbit coupling has inverted the bands."], "caution": "The crystal's structure or ground state is in some doubt; see the notes after the results.", "values": {"filled_shells": {"Cs 5p": {"electrons_per_atom": 5.9, "centre_eV": -10.38, "lower_mark_eV": -11.0, "upper_mark_eV": -9.9}, "Tl 6s": {"electrons_per_atom": 1.6, "centre_eV": -5.81, "lower_mark_eV": -8.4, "upper_mark_eV": -4.3}, "Tl 6p": {"electrons_per_atom": 2.1, "centre_eV": -1.5, "lower_mark_eV": -7.3, "upper_mark_eV": -0.2}, "O 2p": {"electrons_per_atom": 5.4, "centre_eV": -1.99, "lower_mark_eV": -2.6, "upper_mark_eV": -1.9}}, "states_at_the_fermi_level_per_eV_per_atom": 0.36, "mean_states_per_eV_per_atom_in_ranges_from_the_fermi_level": {"−1.5 to 0 eV": 0.38, "−0.3 to 0 eV": 0.37, "0 to 0.3 eV": 0.31, "0 to 1.5 eV": 0.41}, "shares_at_the_fermi_level_percent": {"Tl 6p": 75, "Tl 6s": 3, "O 2p": 1, "the rest": 20}, "states_at_the_fermi_level_per_eV_per_atom_of_its_element": {"Tl 6s": 0.044, "Tl 6p": 0.94, "O 2p": 0.027}}, "structure": {"cell": {"a": 12.147, "c": 20.466}, "sites": [["Cs", "18h", 0.1024, 0.8976, 0.9141], ["Cs", "18h", 0.1102, 0.8898, 0.2576], ["Tl", "18h", 0.0885, 0.9115, 0.564], ["O", "3a", 0, 0, 0], ["O", "6c", 0, 0, 0.1788]], "relaxed_in": "r²SCAN", "starting_structure": "a calculated one from the Materials Project"}, "ground_state": {"method": "r²SCAN", "program": "our DFT code", "energy_above_hull_meV_per_atom": 2, "magnetic_order": "ferromagnetic", "kind_of_order_is_decided_in_this_method": false}, "notes_on_the_results": {"notes": ["Within 1.5 eV of the Fermi level the density of states, per eV and atom and averaged over about 0.1 eV, is highest (0.81) at the upper end of that range. Unaveraged, it is under 0.002, as in a gap or a very light band, from about +0.32 to +0.62 eV.", "The remaining notes are on the crystal's structure and ground state.", "The magnetic order is undecided, since a rougher run with opposed spins, which are slight within the atomic spheres, ended near or below parallel spins and wasn't followed up. DFT often gives a metal weak moments that the real one lacks, so this one's may not be real.", "The moments vanish in a run with spin–orbit coupling, so the magnetic order that is given may exist only without it."]}, "run_times": {"this_property": ["Our DFT code, r²SCAN single point with density of states (21 atoms, 4×4×4 k-mesh, 7×7×7 k-mesh for the density of states, spin-polarised): 2.4 min on 16 vCPUs (AMD EPYC)."]}}